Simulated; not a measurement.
{"formula": "ZnAl2S4", "space_group": "I-4", "property": "surface energy and band edges", "of": {"face": "(1 0 3)", "terminations": ["S, with Al at 0.42 Å, S at 0.83 Å and Al at 1.14 Å beneath it as cut", "S, with Zn at 0.38 Å, S at 0.75 Å and Al at 1.10 Å beneath it as cut"]}, "method": {"name": "r²SCAN on a slab", "program": "dft"}, "notes": ["The cut breaks 5.9 Al–S (2.26 Å) and 2.0 Zn–S (2.35 Å) bonds per nm², for the two new faces together.", "The slab's two sides differ, so its energy and stress are their means, and any pair of numbers is in the order of the terminations.", "The slab is bare and stoichiometric. A learned potential (PET-OMat) chose its cut.", "The remaining notes are on the crystal's structure and ground state.", "The gap in r²SCAN is typically 20 to 30% too narrow, by our tests."], "caution": "Some of these results are doubtful; see the notes after them.", "structure": {"cell": {"a": 5.314, "c": 10.348}, "sites": [["Zn", "2a", 0, 0, 0], ["Al", "2b", 0, 0, 0.5], ["Al", "2c", 0, 0.5, 0.25], ["S", "8g", 0.2434, 0.2433, 0.6291]], "relaxed_in": "r²SCAN", "starting_structure": "a calculated one from the Open Quantum Materials Database", "slab": {"atoms": 42, "thickness_A": 17.4, "surface_cell": {"a": 5.31, "b": 9.87, "gamma": 105.6}}}, "values": {"mean_surface_energy_J_per_m2": null, "ionisation_energy_eV": null, "electron_affinity_eV": null}, "ground_state": {"method": "r²SCAN", "program": "dft", "energy_above_hull_meV_per_atom": 0, "magnetic_order": "none"}, "notes_on_the_results": {"notes": ["As cut, the slab has an electric field inside, from a polar cut or from charge that passes between its sides, and it wasn't relaxed. Another termination of this face needn't have one. Such a field tilts a slab's levels, and makes its energy depend on its thickness. So its figures are unreliable, and none is given as a value."], "on_the_method": {"known_error": "None applies, since it gives no value."}}, "run_times": {"this_property": ["The learned potential PET-OMat, first guess at the structure, which DFT may not use (7 atoms): 9 s on 4 vCPUs (AMD EPYC).", "The learned potential PET-OMat, screening and relaxations of candidate slabs, 4 runs (at most 128 atoms): from 62 s (1 face) to 6.2 min (13 faces) on 16 vCPUs, summing to 10 min.", "r²SCAN single point, 21 runs: from 10 s (42 atoms, 9 k-points, cell with vacuum) to 3.5 min (42 atoms, 81 k-points, cell with vacuum) on 16 vCPUs, summing to 14 min.", "r²SCAN single point, 7 runs: from 6 s (7 atoms, 112 k-points) to 17 s (42 atoms, 4 k-points, cell with vacuum) on 4 vCPUs (AMD EPYC), summing to 65 s.", "r²SCAN relaxation in a fixed cell, 6 runs (cell with vacuum): from 21 s (42 atoms, 9 k-points, 6 steps) to 85 s (56 atoms, 6 k-points, 5 steps) on 16 vCPUs (AMD EPYC), summing to 4.1 min.", "r²SCAN single point with band energies, 3 runs (cell with vacuum): from 36 s (56 atoms, 9 k-points, bands at 20 k-points) to 79 s (84 atoms, 8 k-points, bands at 17 k-points) on 16 vCPUs (AMD EPYC), summing to 3.0 min.", "r²SCAN single point with band energies, 2 runs (7 atoms, bands at 1 k-point): 4 s (4×4×4 k-mesh) and 8 s (32 k-points) on 4 vCPUs.", "HSE06 single point with band energies (7 atoms, 32 k-points, bands at 2 k-points): 7 s on 16 vCPUs (AMD EPYC).", "HSE06 single point, 3 runs (cell with vacuum): from 22 s (42 atoms, 4 k-points) to 57 s (56 atoms, 4 k-points) on 16 vCPUs (AMD EPYC), summing to 1.8 min.", "Together these used 9.0 vCPU-hours.", "These runs were for 6 cuts of its faces together."]}}